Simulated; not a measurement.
{"formula": "Ni2InSe3", "space_group": "P-3m1", "property": "electric field gradients and quadrupole couplings", "method": {"name": "r²SCAN", "program": "our DFT code", "known_error": "In our tests on 74 crystals, none a known magnet or with a U, 83 quadrupole couplings lay typically 10% from the measured ones, but small ones can be far off, and in four salts with nearly degenerate d orbitals Fe's Mössbauer splittings were mostly 1.6 to 3 times too large."}, "notes": ["The gradients are for atoms at rest. Vzz is the tensor's principal value of largest size. A coupling is the size of eQVzz/h, for the isotope's tabulated quadrupole moment Q (Stone, IAEA, INDC(NDS)-0833, 2021). A site's number counts its element's sites in the structure's order.", "Spin–orbit coupling is left out, which can move the gradients at and beside In. In our tests it moved some heavy elements' by next to nothing, and Bi's in Bi₂Se₃ by over half.", "The gradients are those of the magnetic state, whose order, uneven filling of the orbitals or slight distortion can give a site a gradient or an asymmetry that the structure's symmetry forbids. Where it makes a site's atoms differ, the largest is given. An NQR line leaves out the hyperfine field of that order, which would split it.", "The remaining notes are on the crystal's structure and ground state.", "Without a U, r²SCAN can turn an insulating sulfide or selenide with moments into a metal, as r²SCAN did GaV₄S₈ in our tests, though most such metals had no gap in HSE06 either.", "r²SCAN can give a metal moments that are too large, or that the real one lacks, and can choose the wrong order."], "caution": "Some of these results are doubtful; see the notes after them.", "values": {"sites": {"Ni1": {"Vzz_1e21_V_per_m2": 0.91, "asymmetry": 0.12, "isotope": "61Ni", "quadrupole_coupling_size_MHz": 3.58, "highest_NQR_line_MHz": 1.79}, "Ni2": {"Vzz_1e21_V_per_m2": -3.34, "asymmetry": 0.3, "isotope": "61Ni", "quadrupole_coupling_size_MHz": 13.1, "highest_NQR_line_MHz": 6.64}, "In": {"Vzz_1e21_V_per_m2": -7.89, "asymmetry": 0.01, "Vzz_axis": "along c", "isotope": "115In", "quadrupole_coupling_size_MHz": 147, "highest_NQR_line_MHz": 24.6}, "Se": {"Vzz_1e21_V_per_m2": -7.48, "asymmetry": 0.62}}}, "structure": {"cell": {"a": 7.129, "c": 5.191}, "sites": [["Ni", "1a", 0, 0, 0], ["Ni", "3e", 0.5, 0, 0], ["In", "2d", "1/3", "2/3", 0.3521], ["Se", "6i", 0.174, 0.826, 0.7669]], "relaxed_in": "r²SCAN", "starting_structure": "a calculated one from the Alexandria database"}, "ground_state": {"method": "r²SCAN", "program": "our DFT code", "energy_above_hull_meV_per_atom": 56, "magnetic_order": "antiferromagnetic", "kind_of_order_is_decided_in_this_method": false}, "notes_on_the_results": {"notes": ["By Löwdin's projections, In's p orbital along the axis of Vzz holds 0.59 electrons, and the two across it 0.48 each on average. These counts move charge from anions to cations, so they compare only between sites with like neighbours, and to about 0.03 electron. In our tests an imbalance of under 0.2 electron followed the gradient poorly.", "The gradient at Ni1 and Ni2 is less sure than the known error says. In our repeats of gradients over 0.3 × 10²¹ V/m² that passed our other checks, our DFT code's and VASP's sizes differed by over a quarter at 17 of 48 sites of Ni and 12 of 44 of Ir, against 4% of all others.", "At Ni1, Ni2 and Se, a coarser mesh of k-points may change the gradient by up to a quarter, or by 0.04 × 10²¹ V/m² where it is small.", "The remaining notes are on the crystal's structure and ground state.", "The magnetic order is undecided, since the states that were compared may fill their orbitals differently.", "Against the structure on which the magnetic orders were first compared, the lowest one's relaxation strains the crystal by up to 1.5% and shifts atoms by up to 0.04 Å."]}, "run_times": {"this_property": ["Our DFT code, r²SCAN single point with electric field gradients, 2 runs (24 atoms, spin-polarised): 2.0 min (420 k-points) and 3.0 min (192 k-points) on 16 vCPUs.", "Our DFT code, r²SCAN single point (24 atoms, 240 k-points, spin-polarised): 4.3 min on 16 vCPUs (Intel Xeon).", "Together these used 2.5 vCPU-hours."]}}